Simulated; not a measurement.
{"material": "amorphous Ca₀.₆Y₀.₄O₁.₂ on GaN", "family": "amorphous insulators on GaN and silicon carbide", "design": {"channel": "GaN", "host": "Ca", "guest": "Y", "share": 0.4, "nitrogen": 0}, "what": "band alignment of amorphous Ca₀.₆Y₀.₄O₁.₂ on GaN(0001)", "method": "The line-up is the mean of 10 stacks in r²SCAN, and the insulator's edges are the median of 6 vibrating cells in dielectric-dependent PBE0. All were quenched with the learned potential PET-MAD. The channel's edges are HSE06's, with spin–orbit coupling. The code is our DFT code, but for the channel's lattice and spin–orbit shift and the permittivity, which are VASP's. The interfaces are abrupt, with no interlayer. A stack has a gap if r²SCAN gives it over 0.3 eV at its one k-point. The others are averaged in, and the barriers are unsound if they are the majority. The optical permittivity is from r²SCAN in VASP.", "check_against_measurements": {"summary": "Barriers for holes were compared with 18 photoemission values from three groups, mostly of simple oxides on GaN. A change of insulator within one group's values was 0.63 eV off, against 1.03 eV for predicting no change, but among the metal oxides alone it was hardly better than predicting no change. Barriers for electrons failed the same check (1.6 eV off, no better than no change), and oxynitrides, the interface's own dipole and the other properties are unchecked.", "properties": {"barrier for holes": {"bar": "missed, with an error in a change of 0.63 eV, where 0.5 was allowed and predicting no change gives 1.03", "least_change_taken_as_resolved": "0.65 eV"}}, "failed": {"barrier for electrons": "an error in a change of 1.63 eV, against a bar of 0.50 and 1.60 for predicting no change"}}, "known_limit": "Against 12 measured cases on GaN and SiC, ten of this method's conduction edges were within about 0.8 eV, as often high as low. MgO's was about 3 eV too low, and that of an oxide of Al and Ti 1.5 eV too high. So a change in the barrier for electrons between insulators was no better than predicting none.", "caveats": ["By our own rule, a cell is partly crystallised if its cations' strongest Bragg peak is over half a perfect crystal's. Glassy ones have 0.15 to 0.4 of it, and some lie between.", "The hybrid's gaps of these glasses can miss those of real films by about 2 eV either way. Silica's is 9.9 eV against a measured 8.9 (Afanas'ev and Stesmans, 2000), and MgO's barriers on GaN are 2.3 eV for holes and 0.1 for electrons, against a measured 1.2 and 2.8 (Supardan and colleagues, 2019)."], "caution": "Some of these results are doubtful; see the notes after them.", "percent_of_stacks_with_a_gap": 100.0, "channel_gap_ev": 3.154, "values": {"electron_barrier_ev": 1.012, "hole_barrier_ev": 1.023, "insulator_gap_ev": 5.188, "density_g_cm3": 3.628, "optical_permittivity": 3.39}, "standard_errors_of_sampling": {"electron_barrier_ev": 0.181, "hole_barrier_ev": 0.18, "insulator_gap_ev": 0.09, "density_g_cm3": 0.035, "optical_permittivity": 0.031}, "partly_crystallised_but_counted_with_the_rest": {"stacks": "7 of 10", "cells_of_the_glass": "0 of 6"}, "definitions": "The barrier for holes is the channel's valence edge less the insulator's, and that for electrons is the insulator's conduction edge less the channel's. By our own rule, the glass's valence edge passes over one filled level for every 20 anions, which in oxides usually puts it 0.2 to 0.7 eV under the highest, and with nitrogen can put it further. Its conduction edge passes over up to as many empty levels that are spread over fewer than ten atoms.", "notes_on_the_results": {"caveats": ["Half or more of this design's stacks partly crystallised, so its mean barriers aren't those of a wholly amorphous insulator."]}, "run_times": ["r²SCAN and HSE06 on the channel's crystal in our DFT code (4 atoms): 11 s on 16 vCPUs (Intel Xeon).", "melt, quench and vibrations of the glass with PET-MAD, 6 runs (110 atoms): 2,236 to 2,325 s each on 4 vCPUs (AMD EPYC).", "r²SCAN relaxation of the glass in our DFT code, 6 runs (110 atoms): 191 to 569 s each on 16 vCPUs (Intel Xeon).", "levels of the glass in our DFT code, once with HSE06 and twice with dielectric-dependent PBE0, 6 runs (110 atoms): 421 to 804 s each on 16 vCPUs (Intel Xeon).", "melt and quench of the insulator on the channel with PET-MAD, 10 runs (287 atoms): 636 to 1,698 s each on 16 vCPUs (AMD EPYC, Intel Xeon).", "r²SCAN relaxation of the stack in our DFT code, 10 runs (377 atoms): 643 to 1,570 s each on 16 vCPUs (Intel Xeon)."]}